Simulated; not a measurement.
{"fragment": "CH2CH2I", "formula": "C2H4I", "covered_by": "I*, 5 in the cell, or 4.8 a nm²", "face": "Ir(111)", "about": "Part of a network of reactions for the thermal atomic layer deposition of Ir on itself. The slab was cut from the crystal at rev-vdW-DF2's lattice (a = 3.859 Å), and is 11.1 Å thick, with its lowest 67% of atoms held. In rev-vdW-DF2's tests of this slab with Cl, CO and an adatom, a finer k-mesh than the energies' moved an energy of adsorption by up to 0.02 eV (1.0%), a wider cell (where the site was the same) by 0.05 eV (2.3%), and more held layers by 0.06 eV (2.9%), where the percentages are of those energies' mean size.", "method": "Plane-wave PAW DFT in our DFT code. rev-vdW-DF2 made the structures and vibrations, from starts that learned potentials proposed, and r²SCAN+rVV10, optB88-vdW and RPBE are single points on those structures. optB88-vdW is close kin to rev-vdW-DF2, so their agreement shows little. RPBE has no dispersion, so it binds large fragments too weakly, to the slab and to each other. A star marks what is adsorbed. Energies are electronic, with no zero-point energy unless they say so. PET-MAD ran with D3 dispersion. The slab is Ir96, with its lowest 64 atoms held, in a cell of 1.03 nm² by 27.5 Å, with a dipole correction. Its k-mesh is 2×2 shifted for structures and 3×3 shifted for energies, which are extrapolated from a Gaussian smearing of 0.2 eV. Each energy had a search for lower electronic states. rev-vdW-DF2's also tested for a magnet, and the other methods have spin only where it found one. In a bond or a structure the slab's atoms are marked (s) and the layer's (l), and z is from the slab's highest atom under the layer alone. Atoms count as bonded within 1.22 times the sum of their covalent radii plus 0.1 Å, and hollows of different stacking aren't told apart. Wavenumbers are with the slab held still, so by the reduced mass the stretch of a bond to one of its atoms is too low, by up to about half where that atom is much the lighter. The layer is held still too, so the stretch of a heavy atom's bond to one of its light atoms can be several times too low. The layer's copies are spectators, and whatever the equation names is added to them. Every structure has that same count, which stay whole on the slab but are arranged anew, and its energy is taken against the layer alone, as its own search arranged it, which needn't be the lowest way. What is added can squeeze the spectators into the rest of a small cell, which can cost more than on a wide face at this coverage. Only a metal atom that is added, bare or in a complex, may bond to spectators, and not if one of its ligands is their like. Any other bond to one counts as another species, and so as another step. Whether such a layer would form, or last at a process's temperature, isn't tested here.", "the_layer_alone_in_rev-vdW-DF2": {"copies_by_their_bonds": {"I to 3 Ir": 4, "I to 2 Ir": 1}}, "known_errors": ["Against 9 binding energies of H, O and small molecules on Ru, Rh and Ir, derived from measurements, the mean absolute error was 0.33 eV (29% of the mean size) in rev-vdW-DF2, 0.49 (43%) in r²SCAN+rVV10, 0.33 (29%) in optB88-vdW and 0.29 (25%) in RPBE. In rev-vdW-DF2, all of them were too strong. RPBE's error is mostly that of NH₃ and two alkanes, which it binds too weakly or not at all. In rev-vdW-DF2, 7 differences between them of over 0.2 eV (0.61 on average) were 25% off, and 100% had the right sign. So rev-vdW-DF2 missed our pass mark (0.2 eV and 25%, with differences under 50% off and 85% right in sign). Trends between faces are barely tested. No measured case had a halogen, a precursor or a large ligand, or was on Mo or a compound.", "That check is of clean faces. Among spectators only two values were checked, water's binding among O on Ru and CO's barrier to burning among O on Rh (with 0.44 of a layer, against the measured 0.5), and the mean absolute error was 0.18 eV (20% of the mean size) in rev-vdW-DF2, 0.33 (37%) in r²SCAN+rVV10, 0.18 (21%) in optB88-vdW and 0.27 (30%) in RPBE. These are too few for a pass.", "A lower arrangement may exist. A fragment that is no step's reactant has seldom had such a start.", "Of 161 random states and tops on covered faces, a search twice as long from another seed found one lower by over 0.1 eV for 29 (18%), by 1.12 eV at most, and only a higher one for 25. It found one for 1 of the 2 that had none.", "In 14 random cases with no spin in the narrower cells, VASP's r²SCAN+rVV10 gave the saddles' heights over their two ends within 0.008 eV of this program's on average (1.0% of their mean size), and 0.04 eV at worst."], "search": "The learned potential PET-MAD relaxed 72 starts, and then 32 changes to the lowest. Some were set aside, as it bonded to a spectator (18 starts); it broke up (9 starts). Another learned potential relaxed the lowest again. DFT relaxed 5 of the proposed structures.", "reaction": "2 CH4(g) + HI(g) → CH2CH2I* + 2.5 H2(g)", "its_energy_eV": {"covered": {"rev-vdW-DF2": 1.16, "r²SCAN+rVV10": 1.17, "optB88-vdW": 1.05, "RPBE": 2.88, "range": "1.83 eV, 117% of their mean size (0.12 eV without RPBE)", "signs": "agree"}, "clean": {"rev-vdW-DF2": 0.41, "r²SCAN+rVV10": 0.33, "optB88-vdW": 0.4, "RPBE": 1.79}}, "rise_from_the_clean_face_eV": {"rev-vdW-DF2": 0.75, "r²SCAN+rVV10": 0.84, "optB88-vdW": 0.65, "RPBE": 1.09, "range": "0.44 eV, 53% of their mean size (0.19 eV without RPBE)", "signs": "agree"}, "in_rev-vdW-DF2": {"bonded": "C to 1 Ir; I to 1 Ir", "bonded_on_the_clean_face": "C to 1 Ir; I to 1 Ir", "bonds_to_the_slab_Å": {"C1–Ir(s)": [2.14], "I7–Ir(s)": [2.68]}, "own_bonds_Å": {"C1–H2": 1.1, "C1–H3": 1.1, "C1–C4": 1.5, "C4–H5": 1.09, "C4–H6": 1.1, "C4–I7": 2.23}, "bader_charge_e": 0.04, "bader_charges_e": {"C1": -0.11, "H2": 0.01, "H3": 0.01, "C4": -0.12, "H5": 0.03, "H6": 0.03, "I7": 0.18}, "work_function_eV": {"the_layer_alone": 4.37, "with_it": 4.33}, "wavenumbers_cm-1": "54 70 108 164 220 292 388 480 640 793 1004 1025 1044 1132 1226 1373 1393 2916 2963 2997 3050", "to_the_nearest_spectators_Å": ["H3–I(l) 3.19", "I7–I(l) 3.74", "I7–I(l) 3.99"], "structure_Å": "C1 0.00 0.00 2.26; H2 -0.63 -0.86 2.53; H3 1.04 -0.31 2.45; C4 -0.23 1.14 3.21; H5 0.60 1.85 3.24; H6 -0.51 0.82 4.22; I7 -1.93 2.49 2.68; Ir(s) -0.12 0.22 0.14; Ir(s) -1.52 2.58 0.04; I(l) 3.94 1.02 2.24; I(l) 1.28 4.36 2.20; I(l) -3.38 -1.21 2.33"}, "run_times": ["a search for a fragment's layers with the learned potential PET-MAD (106 atoms): 1,643 s on 16 vCPUs (AMD EPYC).", "anneals by molecular dynamics, and relaxations with a learned potential, and not DFT (101 atoms): 94 s on one shared H100.", "relaxations with a learned potential, and not DFT, 2 runs (101 to 108 atoms): 2 s each on one shared H100.", "rev-vdW-DF2 relaxation of a slab in our DFT code, 9 runs (101 to 108 atoms): 98 to 220 s each on 16 vCPUs (AMD EPYC, Intel Xeon).", "rev-vdW-DF2 single point on a slab in our DFT code, with a search for lower electronic states, 4 runs (101 to 108 atoms): 50 to 1,627 s each on 16 vCPUs (AMD EPYC, Intel Xeon).", "a search for a fragment's poses with the learned potential PET-MAD (103 atoms): 486 s on 16 vCPUs (AMD EPYC).", "a search for a fragment's poses among spectators with the learned potential PET-MAD (108 atoms): 596 s on 16 vCPUs (Intel Xeon).", "r²SCAN+rVV10 single point on a slab in our DFT code, with a search for lower electronic states, 2 runs (101 to 108 atoms): 320 to 342 s each on 16 vCPUs (AMD EPYC, Intel Xeon).", "optB88-vdW single point on a slab in our DFT code, with a search for lower electronic states, 2 runs (101 to 108 atoms): 90 to 196 s each on 16 vCPUs (AMD EPYC, Intel Xeon).", "RPBE single point on a slab in our DFT code, with a search for lower electronic states, 2 runs (101 to 108 atoms): 75 to 123 s each on 16 vCPUs (AMD EPYC, Intel Xeon).", "rev-vdW-DF2 force constants of an adsorbate by finite differences in our DFT code, 2 runs (108 atoms): 667 to 1,331 s each on 16 vCPUs (AMD EPYC, Intel Xeon)."]}